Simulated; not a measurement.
{"formula": "La2AuAl", "space_group": "P2_1/m", "property": "optical response and colour of a metal", "method": {"name": "r²SCAN", "program": "dft", "known_error": "In our tests on 21 metals, its reflectance near 633 nm missed the measured one by 4 percentage points in the median, but by 19 to 28 in copper, TiN and AuAl₂, and in an earlier test by 38 in VN."}, "notes": ["The spectrum is that of independent particles, without local fields or spin–orbit coupling. The free electrons' damping isn't calculated, but taken as 0.1 eV. The transitions between bands are smeared by 0.1 eV, and their lifetimes, which would smooth peaks and dips, are left out.", "A reflectance is a flat surface's at normal incidence, and the colour is that of its mirror reflection in daylight. They and ε are means over polarisations. The film is free-standing and has that mean ε, and the sunlight is AM1.5G. The sphere is far smaller than the wavelength, and a value for a range is a mean over photon energy.", "r²SCAN puts the filled d bands of Au too high, so any transitions from them begin too low, in a true metal by some tenths of an eV. r²SCAN misplaces the f levels of La, so the transitions from or to them are unreliable.", "The lowest plasmon is taken as the first energy at which ε₁ rises through zero with an ε₂ under 2, or under 5 if that zero is sharp. The strongest peak of energy loss can lie far higher. Over 8 eV ε₁ often grazes zero, so the plasmon can be many eV wide, and another zero could have counted. Its energy hasn't been tested against measurement."], "values": {"unscreened_plasma_energy_of_free_electrons_eV": 2.42, "least_unscreened_plasma_energy_over_polarisations_eV": 2.13, "polarisation_of_plasmon_and_onset": "in the direction in which the crystal conducts best", "lowest_plasmon_eV": 11.26, "interband_onset_eV": null, "reflectance_percent": {"450 nm": 50, "550 nm": 59, "633 nm": 59, "650 nm": 59}, "permittivity_at_633_nm": {"ε1": -5.5, "ε2": 20}, "interband_ε2": {"0.5 eV": 54, "0.75 eV": 40, "1 eV": 35, "1.25 eV": 32, "1.5 eV": 26, "2 eV": 19, "3 eV": 7.5, "5 eV": 4.9}, "plasmonic_quality_−ε1/ε2_at_633_nm": 0.28, "colour_CIELAB": {"L*": 81, "a*": -3, "b*": 8, "C*": 8}, "sunlight_absorbed_by_an_opaque_piece_percent": 42, "daylight_through_a_10_nm_film_percent": 27, "width_of_hyperbolic_range_eV": 0.0, "absorption_of_a_small_sphere_in_water_um2_per_um3": {"400 to 700 nm": 23, "700 to 1350 nm": 5.1}, "mean_interband_ε2_from_800_to_2500_nm": 36}, "structure": {"cell": {"a": 5.779, "b": 4.532, "c": 8.87, "beta": 100.17}, "sites": [["La", "2e", 0.2156, 0.25, 0.4318], ["La", "2e", 0.7236, 0.25, 0.9201], ["Au", "2e", 0.1653, 0.25, 0.7893], ["Al", "2e", 0.6676, 0.25, 0.2773]], "relaxed_in": "r²SCAN", "starting_structure": "a calculated one from the Alexandria database"}, "ground_state": {"method": "r²SCAN", "program": "dft", "energy_above_hull_meV_per_atom": 67, "magnetic_order": "none"}, "notes_on_the_results": {"notes": ["The free electrons' plasma energy is 2.42 eV (2.8 along b, 2.3 nearly perpendicular to the bc plane and 2.1 at 7° from c). The plasmon is given for light polarised in the direction in which the crystal conducts best. That polarisation's ε₁ first rises through zero at 0.89 eV, but with an ε₂ of 31 that is too damped to count as a plasmon. The lowest zero that is sharp, or has little loss, is the plasmon at 11.26 eV.", "Up to 8 eV, the mean ε₂ of the transitions between bands has a local peak of 6.0 at 6.0 eV. For light polarised in the direction in which the crystal conducts best, the ε₂ of the transitions between bands is already over 1 at 0.3 eV, the lowest energy that is looked at, so no onset is given. A clear window, in which it stays under 1 just above the plasmon, is looked for only where the plasmon lies under 5 eV.", "At 633 nm, by axis, ε is −10 + 24i at 30° from a, −3.9 + 20i at 40° from c and −2.8 + 15i along b. Depending on the polarisation, the reflectance runs from 53 to 65%, a contrast of 12 points.", "Between 0.5 and 5 eV, a small sphere of it in water absorbs with its most prominent peak at 4.56 eV, where its cross-section for each volume is 98 μm² per μm³ and ε is −2.9 + 2.8i for the polarisation that absorbs most. The sphere's plasmon needs ε₁ near −3.5 and a small ε₂.", "From 3.05 eV to 4.41 eV, ε₁ is negative for one polarisation and positive for another, and that is the widest of several such stretches. But to count as hyperbolic it has to be larger in size than ε₂ in both, and no such range is 0.05 eV wide. Within that stretch it comes nearest at 3.38 eV, where ε is −3.9 + 11i at 28° from a and 2.6 + 7.8i along b."]}, "run_times": {"this_property": ["r²SCAN single point with independent-particle optics (8 atoms, 280 k-points, 140-point k-mesh for the optics, 157 bands, k·p interpolation between the k-points): 3.2 min on 4 vCPUs (Intel Xeon)."]}}